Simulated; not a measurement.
{"formula": "Fe2MnAl", "space_group": "P4/mmm", "property": "orbital make-up of the electronic states", "method": {"name": "r²SCAN, with Löwdin's projections of the states", "program": "our DFT code", "known_error": "In our tests on 61 crystals, our DFT code and VASP agreed within 0.05 eV on a centre and 1 point on a share nine times in ten, but another choice of orbitals often changes a share by 10 to 60% of itself, and typically moves a centre by 0.1 eV, or by 0.3 for an early metal's d and 0.7 for a metal's p."}, "notes": ["Our DFT code projects the states on free atoms' orbitals, made orthogonal by Löwdin's method, and our own script averages over energy, so counts and shares are approximate.", "A shell's centre is the mean energy of the middle 80% of its filled states, over all its element's atoms, and its marks are the means around their 10% and 90% points. Its count includes its share of the bonds, so a formally empty shell has one too.", "Energies are from the Fermi level, and states are counted down to −12 eV, or −17 for Al 3p. A shell may have gaps between its marks, so its centre is a mean and needn't be a level. Weight in a distant band can pull a mark far out, and the centre too.", "Densities of states are of both spins, and are converged to about 5%, except beside narrow peaks and in dips. Those at the Fermi level are averaged over about 0.1 eV, so beside a steep edge they take in its tail.", "The rest of the states lies in shells that aren't named, such as most elements' outer s, or in no orbital, as between the atoms. Most metals' empty p shells aren't projected on, so their neighbours' counts and shares take in part of that weight.", "The remaining notes are on the crystal's structure and ground state.", "r²SCAN puts the magnetic metals Cr, Fe and Co too low in energy beside many of their compounds, so one that has been made can seem unstable, most of all where that element is among its competing phases.", "r²SCAN can give a metal moments that are too large, or that the real one lacks, and can choose the wrong order."], "caution": "The crystal's structure or ground state is in some doubt; see the notes after the results.", "structure": {"cell": {"a": 3.583, "c": 3.929}, "sites": [["Fe", "2e", 0, 0.5, 0.5], ["Mn", "1a", 0, 0, 0], ["Al", "1c", 0.5, 0.5, 0]], "relaxed_in": "r²SCAN", "starting_structure": "a calculated one from the Open Quantum Materials Database"}, "values": {"filled_shells": {"Fe 3d": {"electrons_per_atom": 6.8, "centre_eV": -2.46, "lower_mark_eV": -4.4, "upper_mark_eV": -0.7}, "Mn 3d": {"electrons_per_atom": 5.8, "centre_eV": -2.28, "lower_mark_eV": -4.3, "upper_mark_eV": -0.7}, "Al 3p": {"electrons_per_atom": 2.6, "centre_eV": -3.7, "lower_mark_eV": -6.6, "upper_mark_eV": -1.3}}, "states_at_the_fermi_level_per_eV_per_atom": 0.59, "mean_states_per_eV_per_atom_in_ranges_from_the_fermi_level": {"−1.5 to 0 eV": 0.97, "−0.3 to 0 eV": 0.64, "0 to 0.3 eV": 0.55, "0 to 1.5 eV": 0.56}, "shares_at_the_fermi_level_percent": {"Fe 3d": 54, "Mn 3d": 28, "Al 3p": 8, "the rest": 9}, "states_at_the_fermi_level_per_eV_per_atom_of_its_element": {"Fe 3d": 0.64, "Mn 3d": 0.66, "Al 3p": 0.2}}, "ground_state": {"method": "r²SCAN", "program": "our DFT code", "energy_above_hull_meV_per_atom": 37, "magnetic_order": "ferromagnetic"}, "notes_on_the_results": {"notes": ["Within 1.5 eV of the Fermi level the density of states, per eV and atom and averaged over about 0.1 eV, is highest (1.41) at −0.85 eV. Within 1.5 eV of the Fermi level it is lowest (0.44) at +0.35 eV.", "The remaining notes are on the crystal's structure and ground state.", "Another structure of this formula, one from the Materials Project in space group F-43m, lies 23 meV per atom below the crystal."]}, "run_times": {"this_property": ["Our DFT code, r²SCAN single point with density of states (4 atoms, 900 k-points, 5,508-point k-mesh for the density of states, spin-polarised): 49 s on 4 vCPUs (AMD EPYC)."]}}